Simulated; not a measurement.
{"formula": "Ba2Mg6In", "space_group": "C2/m", "property": "orbital make-up of the electronic states", "method": {"name": "r²SCAN, with Löwdin's projections of the states", "program": "our DFT code", "known_error": "In our tests on 61 crystals, our DFT code and VASP agreed within 0.05 eV on a centre and 1 point on a share nine times in ten, but another choice of orbitals often changes a share by 10 to 60% of itself, and typically moves a centre by 0.1 eV, or by 0.3 for an early metal's d and 0.7 for a metal's p."}, "notes": ["Our DFT code projects the states on free atoms' orbitals, made orthogonal by Löwdin's method, and our own script averages over energy, so counts and shares are approximate.", "A shell's centre is the mean energy of the middle 80% of its filled states, over all its element's atoms, and its marks are the means around their 10% and 90% points. Its count includes its share of the bonds, so a formally empty shell has one too.", "Energies are from the Fermi level, and states are counted down to −17 eV. A shell may have gaps between its marks, so its centre is a mean and needn't be a level. Weight in a distant band can pull a mark far out, and the centre too.", "Densities of states are of both spins, and are converged to about 5%, except beside narrow peaks and in dips. Those at the Fermi level are averaged over about 0.1 eV, so beside a steep edge they take in its tail.", "The empty d shell of Ba is projected on for the shares, and not for the counts.", "The d shell of Ba is wide enough to take in part of the neighbours' states, so its weight at the Fermi level can be too high.", "These states are calculated without spin–orbit coupling, which would split Ba 5p and In 5p."], "caution": "Some of these results are doubtful; see the notes after them.", "values": {"filled_shells": {"Ba 5p": {"electrons_per_atom": 6.0, "centre_eV": -14.1, "lower_mark_eV": -14.3, "upper_mark_eV": -13.9}, "In 5s": {"electrons_per_atom": 1.7, "centre_eV": -5.26, "lower_mark_eV": -6.2, "upper_mark_eV": -2.4}, "In 5p": {"electrons_per_atom": 3.7, "centre_eV": -1.44, "lower_mark_eV": -3.6, "upper_mark_eV": -0.3}}, "states_at_the_fermi_level_per_eV_per_atom": 0.53, "mean_states_per_eV_per_atom_in_ranges_from_the_fermi_level": {"−1.5 to 0 eV": 0.56, "−0.3 to 0 eV": 0.65, "0 to 0.3 eV": 0.52, "0 to 1.5 eV": 0.54}, "shares_at_the_fermi_level_percent": {"Ba 5d": 36, "In 5p": 13, "In 5s": 1, "the rest": 50}, "states_at_the_fermi_level_per_eV_per_atom_of_its_element": {"Ba 5d": 0.85, "In 5s": 0.042, "In 5p": 0.61}}, "structure": {"cell": {"a": 10.727, "b": 6.942, "c": 7.405, "beta": 96.68}, "sites": [["Ba", "4i", 0.3414, 0, 0.1161], ["Mg", "4i", 0.1295, 0, 0.6769], ["Mg", "8j", 0.1152, 0.2735, 0.3676], ["In", "2a", 0, 0, 0]], "relaxed_in": "r²SCAN", "starting_structure": "a calculated one from the Alexandria database"}, "ground_state": {"method": "r²SCAN", "program": "our DFT code", "energy_above_hull_meV_per_atom": 68, "magnetic_order": "none"}, "notes_on_the_results": {"notes": ["Within 1.5 eV of the Fermi level the density of states, per eV and atom and averaged over about 0.1 eV, is highest (0.70) at the upper end of that range. Within 1.5 eV of the Fermi level it is lowest (0.34) at −1.35 eV.", "The rest of the states lies in shells that aren't named, such as most elements' outer s, or in no orbital, as between the atoms. At the Fermi level it is so large that the named shells are a poor description. Most metals' empty p shells aren't projected on, so their neighbours' counts and shares take in part of that weight."]}, "run_times": {"this_property": ["Our DFT code, r²SCAN single point with density of states, 2 runs (9 atoms, 180 k-points, 1,296-point k-mesh for the density of states): 29 to 49 s each on 16 vCPUs (AMD EPYC).", "Of these, the runs added for the analysis of the shells (methods run: r²SCAN) used 7.7 vCPU-minutes.", "Of these, the runs added for the analysis of the Fermi level (methods run: r²SCAN) used 13 vCPU-minutes.", "A calculation may also rest on runs that weren't added for it."]}}